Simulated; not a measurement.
{"formula": "C8H9N3", "space_group": "P2_1/c", "property": "band gap", "method": {"name": "HSE06, without phonons or spin–orbit coupling, but for the values that name the coupling", "program": "dft", "known_error": ""}, "notes": ["HSE06's band edges were sought on its k-mesh, at points where the ground state's bands lie at or near their edges, and where its own levels pointed to a narrower gap. So a place that symmetry doesn't fix is usually taken from those bands, and is only rough.", "Coordinates of k are in the reciprocal axes of the conventional cell."], "structure": {"cell": {"a": 5.614, "b": 8.12, "c": 15.828, "beta": 103.38}, "sites": [["C", "4e", 0.0185, 0.1655, 0.4309], ["C", "4e", 0.1015, 0.5074, 0.8209], ["C", "4e", 0.1324, 0.5268, 0.233], ["C", "4e", 0.1745, 0.6582, 0.5038], ["C", "4e", 0.1796, 0.0605, 0.4027], ["C", "4e", 0.2142, 0.7038, 0.1216], ["C", "4e", 0.2437, 0.2401, 0.0799], ["C", "4e", 0.2915, 0.6343, 0.2043], ["H", "4e", 0.0926, 0.1443, 0.8212], ["H", "4e", 0.2206, 0.5913, 0.7966], ["H", "4e", 0.2036, 0.5784, 0.4522], ["H", "4e", 0.1944, 0.1642, 0.1301], ["H", "4e", 0.2856, 0.1353, 0.6049], ["H", "4e", 0.3604, 0.0341, 0.4421], ["H", "4e", 0.374, 0.0663, 0.8422], ["H", "4e", 0.4036, 0.1873, 0.0618], ["H", "4e", 0.4713, 0.6621, 0.2444], ["N", "4e", 0.0375, 0.2436, 0.0058], ["N", "4e", 0.1939, 0.0441, 0.8148], ["N", "4e", 0.3309, 0.6845, 0.5789]], "relaxed_in": "r²SCAN+rVV10", "starting_structure": "a measured one from the Crystallography Open Database"}, "values": {"band_gap_eV": 3.81, "gap_type": "indirect, but nearly direct", "valence_top_at": "near k = (0.17, 0, −0.5)", "conduction_bottom_at": "zone-boundary point k = (0, 0.5, 0)", "least_direct_gap_eV": 3.82, "least_direct_gap_at": "zone-boundary point k = (0, 0.5, 0)", "band_gap_with_spin_orbit_eV": 3.81}, "ground_state": {"method": "r²SCAN+rVV10", "program": "dft", "energy_above_hull_meV_per_atom": 157, "band_gap_eV": 3.03, "magnetic_order": "none"}, "notes_on_the_results": {"notes": ["Spin–orbit coupling doesn't change the gap in r²SCAN on this structure, and so is taken not to change HSE06's.", "The remaining notes are on the crystal's structure and ground state.", "Its volume ends 8% smaller and its cell's b ends 8% shorter than in the measured structure from which it began. The calculation leaves out thermal and zero-point expansion."]}, "run_times": {"this_property": ["HSE06 single point with band energies (80 atoms, 18 k-points, bands at 7 k-points): 52 s on 32 vCPUs (Intel Xeon).", "r²SCAN single point, 2 runs (80 atoms): 15 s (16 k-points) and 22 s (60 k-points) on 16 vCPUs (Intel Xeon).", "r²SCAN single point with band energies, 3 runs (80 atoms, 16 k-points): from 13 s (bands at 15 k-points) to 46 s (bands at 68 k-points) on 16 vCPUs (Intel Xeon), summing to 91 s.", "r²SCAN+SOC single point with band energies (80 atoms, 16 k-points, with a search for the band edges over many further k-points): 36 s on 16 vCPUs (Intel Xeon).", "Together these used 71 vCPU-minutes.", "Of these, the runs added for a study of the band edges with spin–orbit coupling (methods run: r²SCAN, r²SCAN+SOC) used 44 vCPU-minutes.", "A calculation may also rest on runs that weren't added for it."]}}